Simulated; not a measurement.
{"title": "the dangling bond of (*C)₃Si• taking F from IF₅, on 4H-SiC(0001), with one H on each top Si atom", "sort": "a dangling bond's halogenation", "process": "chemical etching, by neutral molecules or atoms in a vacuum, with no ions, light or solvent", "equation": "(*C)₃Si• + IF₅(g) → (*C)₃SiF + IF₄(g)", "notation": "A star marks an atom that is bound to the rest of the solid, a dot a dangling bond, and (g) one molecule or atom in the gas.", "surface": "4H-SiC(0001), with one H on each top Si atom. On the reacting Si atom, H was taken off, which leaves a dangling bond.", "molecules": ["IF₅, iodine pentafluoride"], "series": [{"series": "A dangling bond takes a halogen from a molecule (the surface: 4H-SiC(0001), with one H on each top Si atom; the site: 1; the atom's end groups: none; the atom's bonds to the solid: 3)", "what_changes": "the etchant", "here": "IF₅"}, {"series": "A dangling bond takes a halogen from a molecule (the etchant: IF₅; the atom's end groups: none; the atom's bonds to the solid: 3)", "what_changes": "the surface and its site", "here": "4H-SiC(0001), with one H on each top Si atom; site 1; (*C)₃Si"}], "method": {"slab": "The slab was cut from the bulk crystal, with 4 bilayers and an H-capped back. The lowest bilayer and its H are held. For this record DFT relaxed all but the 36 held atoms of the slab's 119 (Si₄₈C₄₈H₂₃), in a periodic cell of 10.65 by 10.65 Å at 120° (0.98 nm²) that is 27.5 Å high. The cell's sides and the held atoms' places were set beforehand, with our DFT code, another plane-wave PAW code.", "dft": "Plane-wave PAW DFT in VASP 6.6.1, with a cutoff of 500 eV, the Γ point alone, Gaussian smearing of 0.01 eV and a dipole correction. Each gas is one molecule in a box, at the same cutoff. The PAW datasets are VASP's C_GW_new, F_GW_new, H_GW, I and Si, whose projectors are applied in real space on slabs. Structures were converged on r²SCAN+rVV10's own forces, to 0.03 eV/Å unless a doubt says otherwise, by our optimiser, in which a learned potential only chooses the next point. Each energy is then a single point from a fresh start, with its total moment held at a whole number. Where a closed shell on a slab had orbitals that polarise easily, or a narrow gap, a start with opposed moments was tried too, and a triplet if that won, if the gap was narrow or, in r²SCAN+rVV10, if one atom had filled and empty levels close together. A molecule with a small gap was tried at other total moments. Other methods began from r²SCAN+rVV10's moments, and on a slab kept an open shell's total. The lowest state is given, and that search can miss a lower one. The values in HSE06-D3(BJ), rev-vdW-DF2 and RPBE are such single points on r²SCAN+rVV10's structures, and not those methods' own minima or saddles. RPBE has no dispersion term, so can put a state that dispersion binds, as it does a large adsorbed molecule, far too high. Short launches in RPBE start each run, seed its spins, and print the charges of r²SCAN+rVV10's orbitals, which they then hold still. Their energies and forces, of which VASP can warn, aren't used. HSE06's exact exchange is on VASP's coarser grid (PRECFOCK = Fast), which by an estimate puts about 1% of such cases off by 0.02 to 0.05 eV, or over 10% of a small value.", "search": "Paths were searched with the potential PET-MAD (PET-MAD-S 1.6, learned from r²SCAN without spin), with D3(BJ) added. From 2 choices of reacting atoms it relaxed 80 poses with the bonds half made, tried to climb from 16 of them to saddles, and drove the bonds from 10 other starts, and found 10 paths, repeats included. One of the lowest paths was then tried in DFT. A lower path, or another reaction altogether, may exist. Any barrier between the gas and the path's start wasn't searched for in DFT. Beside those counts, a second search from 40 new starts, with another learned potential, offered DFT no further path. The lowest product was also sought by a second search, from new starts.", "clusters": "A value “on a cluster” is the slab's in HSE06-D3(BJ), plus the named method's less HSE06-D3(BJ)'s on C3H9F5ISi, which is cut from each structure around the reacting atoms, with H on its 9 cut bonds. A gas is its own cluster. Those runs are PySCF's, all-electron and scalar-relativistic (X2C), with density fitting and no counterpoise correction. The functionals are in x2c-TZVPPall with added diffuse functions, and the VV10 and rVV10 terms are evaluated on densities that were converged without them. Whatever the cluster leaves out, such as most of a molecule's binding by dispersion, stays the hybrid's. As a test of the cut, the change from r²SCAN+rVV10 to HSE06-D3(BJ) in the reaction energy differs by 0.05 eV between cluster and slab, or 2% of that value. In six steps of deposition, ωB97M-V's values on a cluster lay a mean 0.07 eV (6%) from its values on the whole slab in our DFT code, mostly binding more, and 0.19 eV (25%) for one adsorption.", "zero_point_terms": "They are harmonic, from the vibrations of 10 atoms at and around the reacting bonds, with all the others held. DFT's are from central differences of 0.03 Å, which soften the turning of an X–H, so that a free H₂'s or HF's reads up to about 200i cm⁻¹. "}, "known_errors": ["For five abstractions of H from silanes and germane by H or Br atoms in the gas, whose measured activation energies are 0.03 to 0.22 eV, r²SCAN+rVV10 and HSE06-D3(BJ) gave no barrier, and CCSD(T) on r²SCAN+rVV10's paths was 67% too low, so all missed our mark. These checks, and any counts of repeated searches, are from calculations in our DFT code, another code. The quickest 26 of 28 steps that were searched afresh in both codes had the same sort of outcome, though in one a search found only a part of the path. Their r²SCAN+rVV10 barriers and other energies differed by a mean 0.018 eV (under 2%), and by at most 0.05 eV but for two reaction energies (0.13 and 0.28 eV), whose searches probably found different products. The other 2 weren't compared.", "In a random 44 steps with a whole barrier, a harder search from another seed moved that by a mean 0.04 eV (3%), and lowered no highest saddle by over 0.05 eV, but in two it found only a barrier 0.3 or 0.5 eV (5 or 48%) higher. Of eight with a partial or stray path, it lowered one by 1.05 eV (75% of those barriers' mean). Of 11 with no barrier, it gave a saddle in one. ", "Energies are electronic ones, extrapolated to no smearing, with no zero-point, thermal or entropy terms and no spin–orbit coupling. They hold for this slab and coverage, and the slab's size wasn't varied for this case."], "doubts": ["Semilocal DFT spreads an unpaired electron too widely, which usually lowers a radical's barriers, and can remove them."], "reacting_bonds": {"mechanism_searched": "The reacting Si atom takes F from the molecule, whose rest leaves as a radical.", "site_and_mechanism": "directly", "bonds_to_form": ["Si85–F125"], "bonds_to_break": ["F125–I120"]}, "outcome": "No barrier was found along this path. DFT followed it downhill to the reacted state. It starts 0.21 eV below the reactants apart, with the gas's nearest atom 2.8 Å from one of the surface's. That took a rough scan of the bonds' lengths out of a shallow minimum, which rose by no more than 0.01 eV. The step's largest rise is from the path's end to the products apart.", "values": [{"quantity": "barrier from the path's start to its end", "definition": "No saddle was found, in r²SCAN+rVV10. The other methods didn't test that.", "eV": {"r²SCAN+rVV10": 0.0}}, {"quantity": "largest rise", "definition": "Each method's own largest rise from one state to a later one, between the reactants and the products, among the states that it calculated. In r²SCAN+rVV10 it's from the path's end to the products apart.", "eV": {"r²SCAN+rVV10": 0.32, "HSE06-D3(BJ)": 0.38, "rev-vdW-DF2": 0.33, "RPBE": 0.07, "ωB97M-V on a cluster": 0.39}, "agreement": "The slab's 3 methods with dispersion span 0.06 eV, or 19% of r²SCAN+rVV10's value.", "zero_point_term_to_add_eV": {"r²SCAN+rVV10": 0.0}}, {"quantity": "adsorption energy", "definition": "The energy of the path's start less that of the reactants apart. It's negative where the gas binds, before it reacts. Only places near the reacting sites were searched.", "eV": {"r²SCAN+rVV10": -0.21, "HSE06-D3(BJ)": -0.25, "rev-vdW-DF2": -0.25, "RPBE": 0.07, "ωB97M-V on a cluster": -0.17}, "agreement": "The slab's 3 methods with dispersion agree on the sign, and span 0.04 eV, or 19% of r²SCAN+rVV10's value. RPBE, without dispersion, has the opposite sign to r²SCAN+rVV10.", "zero_point_term_to_add_eV": {"r²SCAN+rVV10": 0.0}}, {"quantity": "reaction energy", "definition": "The energy of the products apart less that of the reactants apart. It's negative where the step releases energy. The surface after was relaxed from this path's end, and may not be in its lowest form.", "eV": {"r²SCAN+rVV10": -2.52, "HSE06-D3(BJ)": -2.62, "rev-vdW-DF2": -2.66, "RPBE": -2.63, "ωB97M-V on a cluster": -2.77}, "agreement": "The slab's 3 methods with dispersion agree on the sign, and span 0.14 eV, or 6% of r²SCAN+rVV10's value. RPBE, without dispersion, has the same sign as r²SCAN+rVV10.", "zero_point_term_to_add_eV": {"r²SCAN+rVV10": -0.02}}, {"quantity": "reaction energy before anything leaves", "definition": "The energy of the path's end less that of the reactants apart.", "eV": {"r²SCAN+rVV10": -2.85, "HSE06-D3(BJ)": -3.0, "rev-vdW-DF2": -2.99, "RPBE": -2.61, "ωB97M-V on a cluster": -3.17}, "agreement": "The slab's 3 methods with dispersion agree on the sign, and span 0.15 eV, or 5% of r²SCAN+rVV10's value. RPBE, without dispersion, has the same sign as r²SCAN+rVV10.", "zero_point_term_to_add_eV": {"r²SCAN+rVV10": -0.02}}, {"quantity": "desorption energy of what leaves", "definition": "The energy of the products apart less that of the path's end. It includes the surface's relaxation afterwards, and no barrier to it was searched for.", "eV": {"r²SCAN+rVV10": 0.32, "HSE06-D3(BJ)": 0.38, "rev-vdW-DF2": 0.33, "RPBE": -0.02, "ωB97M-V on a cluster": 0.39}, "agreement": "The slab's 3 methods with dispersion agree on the sign, and span 0.06 eV, or 19% of r²SCAN+rVV10's value.", "zero_point_term_to_add_eV": {"r²SCAN+rVV10": 0.0}}], "notes": ["A separate search over sites and conformers found no product of this equation alone that lies more than 0.05 eV below this path's."], "states": {"about": "All of these are r²SCAN+rVV10's, unless a key names another method. An atom's number is its place in the cell, and a bonded neighbour is any atom within about 1.3 times the sum of the covalent radii, which at a saddle can be a mere contact. Energies count from the surface before the step, with any arriving gas far away. An atom's moment is that within its Voronoi cell. A slab's gap and edges are those of the whole thin slab at its k-points, surface states and underside included, so they aren't the material's own. Where a molecule has no bound empty level, its LUMO is a state of its box. The dipole is the whole cell's, and is positive where its positive end is on top. Bader's charges are from VASP's smooth valence density, in basins that critic2 found, and in tests lay up to 0.23 e from those of our DFT code (about 6% of Si's, and 10% of H's). ", "in_order": [{"state": "the surface before the step", "is": "a minimum", "bonded_neighbours_Å": {"Si85": "C82 1.88, C73 1.88, C83 1.88"}, "bader_charges_e": {"Si85": 2.06}, "moments_muB": {"cell": 1.0, "Si85": 0.64}, "gap_eV": {"r²SCAN+rVV10": 1.74, "HSE06-D3(BJ)": 2.21}, "band_edges_from_the_vacuum_eV": {"r²SCAN+rVV10": {"highest_filled": -5.37, "lowest_empty": -3.63}, "HSE06-D3(BJ)": {"highest_filled": -5.63, "lowest_empty": -3.42}}, "dipole_e_Å": -1.04}, {"state": "the arriving gas", "is": "a molecule of IF₅", "lengths_Å": {"F125–I120": 1.82}, "bonded_neighbours_Å": {"I120": "F125 1.82, F123 1.88, F121 1.88, F122 1.88, F124 1.88", "F125": "I120 1.82"}, "bader_charges_e": {"I120": 3.08, "F125": -0.58}, "homo_lumo_gap_eV": {"r²SCAN+rVV10": 6.35, "HSE06-D3(BJ)": 7.42}}, {"state": "the path's start", "is": "a minimum", "energy_eV": -0.21, "lengths_Å": {"Si85–F125": 3.13, "F125–I120": 1.83}, "bonded_neighbours_Å": {"Si85": "C73 1.88, C83 1.88, C82 1.88", "I120": "F125 1.83, F123 1.89, F124 1.89, F121 1.89, F122 1.89", "F125": "I120 1.83"}, "bader_charges_e": {"Si85": 2.11, "I120": 3.04, "F125": -0.6, "sum over the atoms from the gas": -0.07}, "moments_muB": {"cell": 1.0, "Si85": 0.57}, "gap_eV": {"r²SCAN+rVV10": 1.48, "HSE06-D3(BJ)": 1.92}, "dipole_e_Å": -0.69}, {"state": "the path's end", "is": "a minimum", "energy_eV": -2.85, "lengths_Å": {"Si85–F125": 1.62, "F125–I120": 2.93}, "bonded_neighbours_Å": {"Si85": "F125 1.62, C83 1.86, C82 1.86, C73 1.86", "I120": "F121 1.93, F123 1.93, F122 1.93, F124 1.93", "F125": "Si85 1.62"}, "bader_charges_e": {"Si85": 2.91, "I120": 2.43, "F125": -0.87}, "moments_muB": {"cell": 1.0, "I120": 0.51, "F123": 0.11, "F122": 0.11, "F121": 0.11}, "gap_eV": {"r²SCAN+rVV10": 0.36, "HSE06-D3(BJ)": 0.88}, "dipole_e_Å": -0.97}, {"state": "the surface after the step", "is": "a minimum", "lengths_Å": {"Si85–F125": 1.61}, "bonded_neighbours_Å": {"Si85": "F125 1.61, C82 1.86, C73 1.86, C83 1.86", "F125": "Si85 1.61"}, "bader_charges_e": {"Si85": 2.92, "F125": -0.86}, "gap_eV": {"r²SCAN+rVV10": 2.82, "HSE06-D3(BJ)": 3.42}, "band_edges_from_the_vacuum_eV": {"r²SCAN+rVV10": {"highest_filled": -6.31, "lowest_empty": -3.49}, "HSE06-D3(BJ)": {"highest_filled": -6.71, "lowest_empty": -3.29}}, "dipole_e_Å": -1.14}, {"state": "the leaving gas", "is": "a molecule of IF₄", "bonded_neighbours_Å": {"I120": "F121 1.92, F124 1.92, F123 1.92, F122 1.92"}, "bader_charges_e": {"I120": 2.42}, "moments_muB": {"molecule": 1.0, "I120": 0.52, "F121": 0.12, "F122": 0.12, "F123": 0.12}, "homo_lumo_gap_eV": {"r²SCAN+rVV10": 1.71, "HSE06-D3(BJ)": 2.67}}]}, "structures": {"about": "Positions in Å of the reacting groups and the atoms that hold them, with the vacuum along +z. The minima and saddles are r²SCAN+rVV10's. The slab is periodic in its plane, so two bonded atoms may be printed a cell apart.", "the path's start": "C73 -0.88 4.61 14.65; C82 -3.56 3.07 14.65; C83 -3.56 6.16 14.65; Si85 -2.66 4.61 15.24; I120 -3.98 3.98 19.96; F121 -2.16 3.63 20.32; F122 -3.63 5.82 20.20; F123 -4.14 2.24 19.26; F124 -5.62 4.44 19.15; F125 -3.33 4.33 18.28", "the path's end": "C73 -0.89 4.61 14.65; C82 -3.55 3.08 14.66; C83 -3.55 6.15 14.65; Si85 -2.66 4.61 15.21; I120 -3.25 4.72 19.70; F121 -1.34 4.49 19.59; F122 -2.99 6.62 19.51; F123 -3.46 2.84 19.33; F124 -5.11 4.96 19.26; F125 -2.66 4.62 16.83"}, "notes_on_the_results": {"doubts": ["It ends on a hexagonally stacked bilayer, which is one of this polytype's two sorts of terrace."]}, "run_times": ["search for the step's paths with the learned potential PET-MAD and D3(BJ) (125 atoms): 1,288 s on 16 vCPUs (AMD EPYC).", "starts for a second search with the learned potential PET-MAD and D3(BJ) (125 atoms): 431 s on 8 vCPUs (AMD EPYC).", "searches for saddles and their ends with a learned potential, and not DFT (125 atoms): 83 s on one shared H100.", "search for the lowest product with the learned potential PET-MAD and D3(BJ) (125 atoms): 131 s on 16 vCPUs (Intel Xeon).", "first guesses at the step's saddles with the learned potential PET-MAD and D3(BJ) (125 atoms): 286 s on 16 vCPUs (AMD EPYC).", "relaxations with a learned potential, and not DFT (120 atoms): 12 s on one shared H100.", "checks of the proposed structures with the learned potential PET-MAD and D3(BJ) (125 atoms): 54 s on 8 vCPUs (Intel Xeon).", "single points of a molecule or a capped cluster in HSE06-D3(BJ), ωB97M-V, r²SCAN+rVV10, in a triple-zeta basis, in PySCF, 4 runs (5 to 14 atoms): 48 to 104 s each on 8 vCPUs (AMD EPYC, Intel Xeon).", "single points of a molecule or a capped cluster in HSE06-D3(BJ), ωB97M-V, r²SCAN+rVV10, in a triple-zeta basis, in PySCF, 2 runs (19 atoms): 398 to 626 s each on 16 vCPUs (AMD EPYC)."]}